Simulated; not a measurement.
{"formula": "MgVN2", "space_group": "P2/c", "property": "relaxed structure and formation energy", "method": {"name": "r²SCAN", "program": "dft", "known_error": "On compounds other than oxides and halides in our tests, it missed measured formation enthalpies by 0.06 eV per atom and volumes by 1.6% on average. Its competing phases and elements may have used any of our builds. Put on one zero, their energies agreed within 0.13 meV per atom in nine of ten, but about one magnetic run in fifty ended in another state."}, "notes": ["A learned potential took the relaxation's first steps, and DFT finished it. No distortion of lower symmetry was looked for, except any that an order of spins or orbitals brings, so the crystal may be unstable against one.", "The hull is built from a list of measured and predicted phases of these elements, in the same method. Most of those were relaxed by a learned potential and then loosely by DFT, which in a few left the potential's cell as it was.", "In our tests the cohesive energies of 22 transition metals missed by 0.4 eV per atom on average, and a compound carries its elements' errors in proportion.", "The formation energy is relative to hcp Mg, bcc V and N₂ molecules.", "Its gap is called direct or indirect in the zone of the magnetic cell, which is twice as large as the crystal's primitive cell and folds its bands.", "r²SCAN can choose the wrong magnetic order, or give one to a crystal that really has none."], "caution": "Some of these results are doubtful; see the notes after them.", "structure": {"cell": {"a": 5.277, "b": 2.952, "c": 5.102, "beta": 109.02}, "sites": [["Mg", "2e", 0, 0.2342, 0.25], ["V", "2f", 0.5, 0.6773, 0.25], ["N", "4g", 0.2683, 0.2615, 0.0075]], "relaxed_in": "r²SCAN", "before_relaxation": {"source": "a calculated one from the Alexandria database", "space_group": "R-3m", "cell": {"a": 2.928, "c": 15.089}, "sites": [["Mg", "3a", 0, 0, 0], ["V", "3b", 0, 0, 0.5], ["N", "6c", 0, 0, 0.2437]]}}, "values": {"formation_energy_eV_per_atom": -1.181, "energy_above_hull_meV_per_atom": 28, "cohesive_energy_eV_per_atom": 5.17, "band_gap_eV": 0.15, "gap_is_direct": false, "least_direct_gap_eV": 0.47, "density_g_per_cm3": 4.56, "volume_Å3_per_atom": 9.39, "magnetic_order": "antiferromagnetic", "kind_of_order_is_decided_in_this_method": true, "net_moment_μB_per_formula_unit": 0.0, "dimensions_of_bonding": 3, "is_polar": false, "nearest_neighbours_Å": {"V–N": 1.88, "Mg–N": 2.16}, "neighbours": {"Mg": "6 N (4 at 2.16 and 2 at 2.18 Å) [MgN₆ octahedron, angles 84 to 96°]", "V": "6 N (2 at 1.88, 2 at 2.07 and 2 at 2.24 Å), 6 V (2 at 2.76, 2 at 2.95 and 2 at 3.18 Å) and 6 Mg (2 at 2.95, 2 at 3.03 and 2 at 3.11 Å) [VN₆ octahedron, uneven bonds, angles 79 to 99°]", "N": "3 V (1 at 1.88, 1 at 2.07 and 1 at 2.24 Å) and 3 Mg (2 at 2.16 and 1 at 2.18 Å)"}, "shortest_distances_of_other_pairs_Å": {"Mg–Mg": 2.9}, "lowest_mixture_of_other_formulas": [{"formula": "Mg2VN3", "space_group": "Cmc2_1", "share_of_atoms": 0.75, "formation_energy_eV_per_atom": -1.161, "structure_is_from": "the Materials Project"}, {"formula": "VN", "space_group": "P-6m2", "share_of_atoms": 0.25, "formation_energy_eV_per_atom": -1.355, "structure_is_from": "the Materials Project"}], "energy_above_that_mixture_meV_per_atom": 28}, "notes_on_the_results": {"notes": ["The crystal's relaxation began in space group R-3m with 4 atoms in the primitive cell, and didn't keep that symmetry.", "Through its 6 N, Mg shares edges with 6 Mg and 6 V, and corners with 6 V. Through its 6 N, V shares edges with 6 Mg and 6 V, and corners with 6 Mg.", "Another structure of this formula, one built by analogy with a form of MgMnN₂, in space group R-3m, lies 6 meV per atom above the crystal.", "The pattern of the opposed spins is in doubt, since the order that was lowest in rougher runs seems to lack a change of structure by which the ground state gained.", "Against the structure on which the magnetic orders were first compared, the lowest one's relaxation shifts atoms by up to 0.21 Å.", "Calculated moments can open a gap as narrow as this crystal's in one that is really a metal, as r²SCAN's do in TaSe₂, though a real gap may also be wider."]}, "run_times": {"relaxation_and_ground_state": ["The learned potential PET-OMat, first guess at the structure, which DFT may not use (4 atoms): 8 s on 4 vCPUs (AMD EPYC).", "r²SCAN single point, 7 runs: from 4 s (4 atoms, 864 k-points, light settings) to 12 s (8 atoms, 432 k-points, spin-polarised, light settings) on 4 vCPUs (AMD EPYC), summing to 48 s.", "r²SCAN single point, 10 runs (spin-polarised): from 7 s (16 atoms, 400 k-points, light settings) to 20 s (16 atoms, 576 k-points) on 16 vCPUs (AMD EPYC), summing to 1.9 min.", "r²SCAN relaxation (4 atoms, 1,323 k-points, spin-polarised, 6 steps): 13 s on 4 vCPUs (AMD EPYC).", "r²SCAN relaxation, 5 runs (spin-polarised): from 17 s (8 atoms, 3,125 k-points, 6 steps) to 28 s (16 atoms, 280 k-points, 10 steps) on 16 vCPUs (AMD EPYC), summing to 1.9 min.", "r²SCAN single point with band energies, 2 runs (16 atoms, 280 k-points, spin-polarised): 16 s (bands at 48 k-points) and 26 s (bands at 258 k-points) on 16 vCPUs (AMD EPYC).", "Together these used 76 vCPU-minutes."]}}